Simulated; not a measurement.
{"formula": "YAu2In", "space_group": "Fm-3m", "property": "surface energy and work function", "of": {"face": "(1 1 0)", "termination": "YAu2In, with YAu2In at 2.46 Å beneath it as cut"}, "method": {"name": "r²SCAN on a slab", "program": "dft", "known_error": "In our r²SCAN tests, work functions were 0.2 eV too low on average and up to 0.7 (37 faces of 16 crystals), and five elements' mean surface energies within 21% of measurement; compounds' are untested."}, "notes": ["The surface stress is rough: in our test on one face of a metal, it went from 0.8 to 1.9 N/m with the mesh and the thickness.", "The cut breaks 11.7 Au–Au (3.48 Å), 11.7 Au–In (3.01 Å), 11.7 Y–Au (3.01 Å) and 11.7 Y–In (3.48 Å) bonds per nm², for the two new faces together.", "The slab is bare and stoichiometric. A learned potential (PET-OMat) chose its cut and starting positions, from which r²SCAN relaxed it. A reconstruction may have been missed, and no other thickness was tried.", "The values leave out spin–orbit coupling."], "structure": {"cell": {"a": 6.951}, "sites": [["Y", "4a", 0, 0, 0], ["Au", "8c", 0.25, 0.25, 0.25], ["In", "4b", 0.5, 0.5, 0.5]], "relaxed_in": "r²SCAN", "starting_structure": "a measured one from the Crystallography Open Database", "slab": {"atoms": 24, "thickness_A": 14.7, "surface_cell": {"a": 4.92, "b": 6.95, "gamma": 90.0}}}, "values": {"surface_energy_J_per_m2": 1.03, "work_function_eV": 3.92, "tensile_surface_stress_averaged_over_directions_N_per_m": 2.0, "outer_atoms_move_out_from_slab_middle_A": {"Au": 0.01, "Y": -0.03, "In": 0.07}}, "ground_state": {"method": "r²SCAN", "program": "dft", "energy_above_hull_meV_per_atom": 0, "magnetic_order": "none"}, "run_times": {"this_property": ["The learned potential PET-OMat, first guess at the structure, which DFT may not use (4 atoms): 12 s on 4 vCPUs (AMD EPYC).", "The learned potential PET-OMat, screening and relaxations of candidate slabs, 3 runs (at most 112 atoms): from 24 s (1 face) to 79 s (8 faces) on 16 vCPUs, summing to 2.1 min.", "r²SCAN relaxation in a fixed cell, 5 runs (cell with vacuum): from 20 s (16 atoms, 64 k-points, 4 steps) to 54 s (32 atoms, 40 k-points, 5 steps) on 16 vCPUs (AMD EPYC), summing to 2.5 min.", "r²SCAN single point, 5 runs: from 18 s (16 atoms, 121 k-points, cell with vacuum) to 41 s (32 atoms, 77 k-points, cell with vacuum) on 16 vCPUs (AMD EPYC), summing to 2.3 min.", "r²SCAN single point, 4 runs: from 30 s (4 atoms, 2,057 k-points) to 58 s (4 atoms, 2,376 k-points) on 4 vCPUs (AMD EPYC), summing to 2.6 min.", "Together these used 2.0 vCPU-hours.", "These runs were for 5 cuts of its faces together."]}}